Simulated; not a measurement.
{"formula": "BaNiZn2", "space_group": "Cmcm", "property": "orbital make-up of the electronic states", "method": {"name": "r²SCAN, with Löwdin's projections of the states", "program": "our DFT code", "known_error": "In our tests on 61 crystals, our DFT code and VASP agreed within 0.05 eV on a centre and 1 point on a share nine times in ten, but another choice of orbitals often changes a share by 10 to 60% of itself, and typically moves a centre by 0.1 eV, or by 0.3 for an early metal's d and 0.7 for a metal's p."}, "notes": ["Our DFT code projects the states on free atoms' orbitals, made orthogonal by Löwdin's method, and our own script averages over energy, so counts and shares are approximate.", "A shell's centre is the mean energy of the middle 80% of its filled states, over all its element's atoms, and its marks are the means around their 10% and 90% points. Its count includes its share of the bonds, so a formally empty shell has one too.", "In our tests against measurement (in arXiv:1505.05245 and arXiv:2007.11150), r²SCAN put the d states of Zn and Cd 1.6 to 3.2 eV too high.", "Energies are from the Fermi level, and states are counted down to −12 eV, or −17 for Ba 5p and Zn 3d. A shell may have gaps between its marks, so its centre is a mean and needn't be a level. Weight in a distant band can pull a mark far out, and the centre too.", "Densities of states are of both spins, and are converged to about 5%, except beside narrow peaks and in dips. Those at the Fermi level are averaged over about 0.1 eV, so beside a steep edge they take in its tail.", "The empty d shell of Ba is projected on for the shares, and not for the counts.", "The d shell of Ba is wide enough to take in part of the neighbours' states, so its weight at the Fermi level can be too high.", "These states are calculated without spin–orbit coupling, which would split Ba 5p."], "caution": "Some of these results are doubtful; see the notes after them.", "structure": {"cell": {"a": 4.086, "b": 11.47, "c": 7.347}, "sites": [["Ba", "4c", 0, 0.041, 0.25], ["Ni", "4c", 0, 0.778, 0.25], ["Zn", "8f", 0, 0.3059, 0.0655]], "relaxed_in": "r²SCAN", "starting_structure": "a calculated one from the Alexandria database"}, "values": {"filled_shells": {"Ba 5p": {"electrons_per_atom": 6.0, "centre_eV": -13.96, "lower_mark_eV": -14.3, "upper_mark_eV": -13.6}, "Ni 3d": {"electrons_per_atom": 9.2, "centre_eV": -1.58, "lower_mark_eV": -2.5, "upper_mark_eV": -0.9}, "Zn 3d": {"electrons_per_atom": 10.0, "centre_eV": -7.33, "lower_mark_eV": -7.7, "upper_mark_eV": -6.9}}, "states_at_the_fermi_level_per_eV_per_atom": 0.53, "mean_states_per_eV_per_atom_in_ranges_from_the_fermi_level": {"−1.5 to 0 eV": 1.09, "−0.3 to 0 eV": 0.59, "0 to 0.3 eV": 0.54, "0 to 1.5 eV": 0.57}, "shares_at_the_fermi_level_percent": {"Ba 5d": 35, "Ni 3d": 22, "Zn 3d": 1, "the rest": 42}, "states_at_the_fermi_level_per_eV_per_atom_of_its_element": {"Ba 5d": 0.73, "Ni 3d": 0.46, "Zn 3d": 0.01}}, "ground_state": {"method": "r²SCAN", "program": "our DFT code", "energy_above_hull_meV_per_atom": 9, "magnetic_order": "none"}, "notes_on_the_results": {"notes": ["Within 1.5 eV of the Fermi level the density of states, per eV and atom and averaged over about 0.1 eV, is highest (3.98) at −1.45 eV. It stays above half of that from −1.63 to −1.27 eV, which reaches beyond those 1.5 eV. Within 1.5 eV of the Fermi level it is lowest (0.50) at +0.60 eV.", "The rest of the states lies in shells that aren't named, such as most elements' outer s, or in no orbital, as between the atoms. At the Fermi level it is so large that the named shells are a poor description. Most metals' empty p shells aren't projected on, so their neighbours' counts and shares take in part of that weight."]}, "run_times": {"this_property": ["Our DFT code, r²SCAN single point with density of states, 2 runs (8 atoms, 405 k-points, 2,601-point k-mesh for the density of states): 23 to 32 s each on 16 vCPUs (AMD EPYC).", "Of these, the runs added for the analysis of the shells (methods run: r²SCAN) used 6.1 vCPU-minutes.", "Of these, the runs added for the analysis of the Fermi level (methods run: r²SCAN) used 8.5 vCPU-minutes.", "A calculation may also rest on runs that weren't added for it."]}}